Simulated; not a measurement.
{"formula": "Dy2TmN3", "space_group": "P-3m1", "property": "band gap", "method": {"name": "HSE06, without phonons or spin–orbit coupling", "program": "our DFT code", "known_error": "In our tests on six semiconductors with 4f electrons in the core, HSE06's gap was narrower than the measured one, mostly an edge of absorption, by 0.35 eV on average and by up to 0.6."}, "notes": ["Real 4f levels can lie within the gap, and absorb light below it.", "The remaining notes are on the crystal's structure and ground state.", "Dy and Tm are calculated as trivalent, with their 4f electrons held in the core, so those moments and levels are left out. Their PAW files are pslibrary's, regenerated with an added f projector that was set by agreement with VASP.", "Tm's empty 4f level may really lie below the conduction band, and narrow the gap."], "values": {"band_gap_eV": 0.89, "gap_type": "indirect", "valence_top_at": "Γ", "conduction_bottom_at": "M", "least_direct_gap_eV": 1.35, "least_direct_gap_at": "M"}, "structure": {"cell": {"a": 3.432, "c": 8.406}, "sites": [["Dy", "2d", "1/3", "2/3", 0.3315], ["Tm", "1a", 0, 0, 0], ["N", "1b", 0, 0, 0.5], ["N", "2d", "1/3", "2/3", 0.8372]], "relaxed_in": "r²SCAN", "starting_structure": "a calculated one from the Open Quantum Materials Database"}, "ground_state": {"method": "r²SCAN", "program": "our DFT code", "energy_above_hull_meV_per_atom": 5, "band_gap_eV": 0.4, "magnetic_order_without_4f_moments": "none"}, "run_times": {"this_property": ["Our DFT code, HSE06 single point with band energies (6 atoms, 243 k-points, bands at 3 k-points): 70 s on 16 vCPUs (Intel Xeon)."]}}